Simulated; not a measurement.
{"formula": "ErHBrCl", "space_group": "P-3m1", "property": "refractive index and optical absorption", "method": {"name": "r²SCAN+rVV10 by independent particles, moved to HSE06's gap, without excitons, local fields, phonons or spin–orbit coupling", "program": "our DFT code", "known_error": "We have no test with 4f electrons held in the core, and in our tests on 54 other crystals with direct gaps over 1.2 eV, it missed the refractive index measured below the gap by 3% on average."}, "notes": ["Local fields would lower the index and the absorption most for light polarised perpendicular to its layers. In our tests on four layered semiconductors, that index less the one within the layers was 0.2 to 0.6 too high, so a large birefringence may be half the real one, and a small one many times too small or of the wrong sign. The 4f electrons of Er are held in the core, so every transition from or to them is missing, and the real crystal can absorb light below these onsets.", "The onsets rest on HSE06's gap, which is too narrow in such halides, and leave out excitons, which lower a real edge and so take back part of that error. In our tests on five, that gap lay from 1.5 eV under the measured edge of absorption to 0.3 above it.", "The remaining notes are on the crystal's structure and ground state.", "Er is calculated as trivalent, with its 4f electrons held in the core, so their moment and levels are left out. Its PAW file is pslibrary's, regenerated with an added f projector that was set by agreement with VASP.", "The gap in r²SCAN+rVV10 is usually too narrow, but the 4f levels that are left out, above all Pr's and Tb's, can really lie inside a wide gap, and make the real one narrower still."], "values": {"refractive_index_at_long_wavelengths": 2.03, "electronic_permittivity": 4.11, "refractive_index_at_589_nm": 2.08, "refractive_index_at_589_nm_by_polarisation": {"across c": 2.11, "along c": 2.01}, "birefringence_at_long_wavelengths": 0.086, "birefringence_at_589_nm": 0.099, "abbe_number": 29, "onset_of_direct_absorption_at_1_per_μm_eV": 5.14, "onset_above_band_gap_eV": 0.12, "onset_of_direct_absorption_at_10_per_μm_eV": 5.23, "direct_absorption_at_589_nm_per_μm": 0, "efficiency_of_an_ideal_solar_cell_0.5_μm_thick_by_direct_absorption_percent": 0.0}, "structure": {"cell": {"a": 3.714, "c": 13.439}, "sites": [["Er", "2c", 0, 0, 0.238], ["H", "2d", "1/3", "2/3", 0.2395], ["Br", "2d", "1/3", "2/3", 0.6193], ["Cl", "2d", "1/3", "2/3", 0.8896]], "relaxed_in": "r²SCAN+rVV10", "starting_structure": "a calculated one from the Open Quantum Materials Database"}, "ground_state": {"method": "r²SCAN+rVV10", "program": "our DFT code", "energy_above_hull_meV_per_atom": 2, "magnetic_order_without_4f_moments": "none"}, "notes_on_the_results": {"notes": ["Every transition is moved up by 0.58 eV, which makes the least direct gap 5.02 eV, as in HSE06. That is also its band gap.", "The transition across r²SCAN+rVV10's least direct gap, at Γ, is forbidden or nearly so: its Kane energy 2|p|²/m is under 0.01 eV. The first transition at that point whose mean Kane energy is 1 eV or more lies 0.16 eV higher.", "Some polarisation reaches 1 per μm at 5.14 eV, and at 5.24 eV all of them do, a spread of 0.10 eV. By axis, it is first reached at 5.14 eV across c and 5.24 eV along c.", "Up to 12 eV, the mean ε₂, smoothed by 0.1 eV, has peaks of 7.8 at 7.5 eV and 7.4 at 8.9 eV."]}, "run_times": {"this_property": ["Our DFT code, HSE06 single point with band energies (8 atoms, 36 k-points, bands at 2 k-points): 19 s on 16 vCPUs (Intel Xeon).", "Our DFT code, r²SCAN+rVV10 single point with independent-particle optics (8 atoms, 144 k-points, 68 bands, k·p interpolation between the k-points): 47 s on 4 vCPUs (Intel Xeon).", "Our DFT code, r²SCAN+rVV10 single point with independent-particle optics (8 atoms, 144 k-points, 1 k-point for the optics, 27 empty bands): 22 s on 4 vCPUs (Intel Xeon).", "Together these used 9.7 vCPU-minutes."]}}